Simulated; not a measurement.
{"formula": "BaPaUO6", "space_group": "P-31c", "property": "relaxed structure and formation energy", "method": {"name": "r²SCAN", "program": "dft", "known_error": "On compounds of Pa to Cm in our tests, with or without rVV10, it missed over 50 measured formation enthalpies by 0.07 to 0.08 eV per atom and 147 volumes by 2.2% on average. Its competing phases and elements may have used any of our builds. Put on one zero, their energies agreed within 0.13 meV per atom in nine of ten, but about one magnetic run in fifty ended in another state."}, "notes": ["A learned potential took the relaxation's first steps, and DFT finished it. No distortion of lower symmetry was looked for, except any that an order of spins or orbitals brings, so the crystal may be unstable against one.", "The values with spin–orbit coupling rest on a further run, with no atom moved and the spins started along c. All the others leave it out. With Pa to Cm we haven't tested the coupling's effect on the formation energy against measurement, and it can differ much between functionals and between programs.", "The hull is built from a list of measured and predicted phases of these elements, in the same method. Most of those were relaxed by a learned potential and then loosely by DFT, which in a few left the potential's cell as it was.", "In our tests the cohesive energies of Th to Cm missed by up to 1 eV per atom.", "The formation energy is relative to bcc Ba, tetragonal Pa, α-U and O₂ molecules.", "Our list of phases has no other structure of this formula, so none was compared.", "Few compounds of Pa have been made, so a missing competing phase is likelier than usual.", "A partly filled 5f shell has several states in r²SCAN, and a calculation can end in one that is up to 0.1 eV per atom above the lowest, with another gap and another ranking of the magnetic orders.", "The moments on uranium are the spins alone, without the orbital moment, which opposes the spin and is usually as large or larger. The real moments on uranium, and their order, may be quite different, or they may vanish.", "Protactinium and uranium have no stable isotopes, so this crystal is radioactive.", "With spin–orbit coupling a gap in r²SCAN is usually too narrow, so it needn't be nearer the real one than the gap without.", "r²SCAN can choose the wrong magnetic order, or give one to a crystal that really has none."], "caution": "Some of these results are doubtful; see the notes after them.", "values": {"formation_energy_eV_per_atom": -3.604, "energy_above_hull_meV_per_atom": 69, "cohesive_energy_eV_per_atom": 7.04, "band_gap_eV": 1.5, "gap_is_direct": true, "least_direct_gap_eV": 1.5, "density_g_per_cm3": 7.03, "volume_Å3_per_atom": 18.43, "magnetic_order": "ferromagnetic", "kind_of_order_is_decided_in_this_method": false, "net_moment_μB_per_formula_unit": 1.0, "formation_energy_with_spin_orbit_eV_per_atom": -3.633, "band_gap_with_spin_orbit_eV": 1.29, "dimensions_of_bonding": 3, "is_polar": false, "nearest_neighbours_Å": {"U–O": 2.16, "Pa–O": 2.19, "Ba–O": 2.75}, "neighbours": {"Ba": "6 O at 2.75 Å [BaO₆ octahedron]", "Pa": "6 O at 2.19 Å [PaO₆ octahedron, angles 74 to 98°]", "U": "6 O at 2.16 Å [UO₆ octahedron, angles 75 to 97°]", "O": "1 U at 2.16 Å, 1 Pa at 2.19 Å and 1 Ba at 2.75 Å"}, "shortest_distances_of_other_pairs_Å": {"Pa–U": 3.46}, "lowest_mixture_of_other_formulas": [{"formula": "BaPa3UO11", "space_group": "P6_322", "share_of_atoms": 0.593, "formation_energy_eV_per_atom": -3.76, "structure_is_from": "our own calculations"}, {"formula": "Ba2U2O7", "space_group": "Imma", "share_of_atoms": 0.407, "formation_energy_eV_per_atom": -3.546, "structure_is_from": "the Materials Project"}], "energy_above_that_mixture_meV_per_atom": 69}, "structure": {"cell": {"a": 5.999, "c": 10.642}, "sites": [["Ba", "2b", 0, 0, 0], ["Pa", "2c", "1/3", "2/3", 0.25], ["U", "2d", "2/3", "1/3", 0.25], ["O", "12i", 0.0033, 0.3778, 0.6484]], "relaxed_in": "r²SCAN", "before_relaxation": {"source": "a calculated one from the Alexandria database", "space_group": "P-31c", "cell": {"a": 6.022, "c": 10.86}, "sites": [["Ba", "2b", 0, 0, 0], ["Pa", "2c", "1/3", "2/3", 0.25], ["U", "2d", "2/3", "1/3", 0.25], ["O", "12i", 0.0036, 0.3785, 0.6497]]}}, "notes_on_the_results": {"notes": ["The lowest orders that were compared lie within 1 meV per magnetic atom of each other, so in this method the crystal would order only below about 10 K, if at all, unless other pairs of spins couple more strongly.", "Through its 6 O, Ba shares corners with 6 Pa and 6 U. Through its 6 O, Pa shares edges with 3 U, and corners with 6 Ba. Through its 6 O, U shares edges with 3 Pa, and corners with 6 Ba.", "The magnetic order is undecided, since the lowest states are too close to rank with confidence.", "The band gap is direct, at Γ. Both edges of the gap belong to the majority spin. The valence bands are as high at a point near k = (0.29, 0.24, 0), to within 0.01 eV. r²SCAN puts the filled 5f levels of uranium too high and the empty ones too low, so the real gap may be much wider than r²SCAN's, as it was by 1.5 to 2 eV in our tests of three dioxides. Here k is in the reciprocal axes of the conventional cell."]}, "run_times": {"relaxation_and_ground_state": ["The learned potential PET-OMat, first guess at the structure, which DFT may not use (18 atoms): 6 s on 4 vCPUs (AMD EPYC).", "r²SCAN single point, 4 runs (18 atoms): from 12 s (32 k-points, light settings) to 31 s (48 k-points, spin-polarised) on 4 vCPUs (Intel Xeon), summing to 78 s.", "r²SCAN single point, 6 runs (spin-polarised): from 8 s to 40 s (both of those: 36 atoms, 16 k-points, light settings) on 16 vCPUs, summing to 2.2 min.", "r²SCAN relaxation (18 atoms, 48 k-points, spin-polarised, 6 steps): 43 s on 16 vCPUs (Intel Xeon).", "r²SCAN single point with band energies, 2 runs (18 atoms, 150 k-points, spin-polarised): 16 s (bands at 15 k-points) and 58 s (bands at 40 k-points) on 16 vCPUs (Intel Xeon).", "r²SCAN single point with band energies (18 atoms, 32 k-points, bands at 12 k-points, spin-polarised): 26 s on 4 vCPUs (Intel Xeon).", "r²SCAN+SOC single point with band energies, 2 runs (18 atoms, 32 k-points): 21 s (bands at 12 k-points) and 23 s (with a search for the band edges over many further k-points) on 16 vCPUs (Intel Xeon).", "Together these used 86 vCPU-minutes."]}}